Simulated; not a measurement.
{"formula": "Cd(HF)(AsF6)2", "space_group": "P2_1/c", "property": "point defect", "of": {"defect": "Li on Cd's site"}, "method": {"name": "r²SCAN supercell at one k-point, searched from several starting structures in PBEsol, corrected for its size, and set against HSE06's band edges", "program": "VASP 6.6.1, with our DFT code for the band edges and the permittivity, and pydefect 0.10.1 for the correction", "known_error": "Twenty-four acceptors' levels were 0.26 eV from measured ones on average, and mostly too deep; formation energies were 0.5 eV off for Schottky and Frenkel pairs, nearly all in halides, and a like calculation of neutral oxygen vacancies was 0.8 eV off."}, "notes": ["Charges from +1 to −1 were calculated, in a supercell of 68 atoms whose images lie 9.3 Å apart. There, at one mean-value k-point, away from Γ, VASP relaxed ten defect structures with PBEsol, and then, with r²SCAN, the best at each charge that the defect held. A relaxation stops, often at its first step in the second functional, once it is predicted to gain under 4 meV more in the first or 8 meV in the second, and that gain is counted. One that runs out of steps may have up to 50 meV left. The size correction (after Kumagai and Oba) uses a static permittivity taken as 4.4 to 8.2 by axis. In our DFT code's perturbation theory with r²SCAN a polar vibration is too near zero in frequency to fix the permittivity, and that vibration is taken as real and very soft.", "Only the nearest neighbours are listed, so longer bonds may be left out.", "The remaining notes are on the crystal's structure and ground state.", "The gap of a halide in r²SCAN is typically 25 to 35% too narrow, by our tests."], "caution": "Some of these results are doubtful; see the notes after them.", "values": {"stable_charges": null, "transition_levels": null, "formation_energy_with_fermi_level_at_valence_band_top_eV": null, "formation_energy_with_fermi_level_in_mid_gap_eV": null}, "structure": {"cell": {"a": 9.411, "b": 9.345, "c": 10.562, "beta": 104.02}, "sites": [["Cd", "4e", 0.2571, 0.1718, 0.0111], ["As", "4e", 0.0036, 0.6252, 0.2986], ["As", "4e", 0.4919, 0.6667, 0.6766], ["H", "4e", 0.1876, 0.036, 0.5941], ["F", "4e", 0.0476, 0.2249, 0.0756], ["F", "4e", 0.0487, 0.5252, 0.176], ["F", "4e", 0.1054, 0.2588, 0.8166], ["F", "4e", 0.1063, 0.5118, 0.4203], ["F", "4e", 0.1485, 0.0214, 0.2054], ["F", "4e", 0.1502, 0.7341, 0.3126], ["F", "4e", 0.2402, 0.0773, 0.5381], ["F", "4e", 0.3452, 0.723, 0.1569], ["F", "4e", 0.3497, 0.0654, 0.8178], ["F", "4e", 0.3896, 0.5407, 0.5676], ["F", "4e", 0.3954, 0.2069, 0.2201], ["F", "4e", 0.4582, 0.5799, 0.807], ["F", "4e", 0.4621, 0.253, 0.9587]], "relaxed_in": "r²SCAN", "starting_structure": "a measured one from the Crystallography Open Database"}, "ground_state": {"method": "r²SCAN", "program": "our DFT code", "energy_above_hull_meV_per_atom": 0, "magnetic_order": "none"}, "notes_on_the_results": {"notes": ["The band edges are HSE06's, by our DFT code, 7.0 eV apart. Aligned by the mean electrostatic potential, HSE06's valence-band top lies 1.16 eV below r²SCAN's, and its conduction-band bottom 0.47 eV above r²SCAN's, whose gap is 5.35 eV with the supercell's settings. Unless it is said below, a deep level stays put while those edges move, so its depth changes by that edge's shift.", "The defect's levels aren't settled, since at a charge of +1 the whole cell rearranged. Started from the same rearrangement, the perfect supercell gains nothing that matters in PBEsol, so the rearrangement is the defect's own, and reaches too far for this cell.", "The study goes on without counting those runs of the defect, so none of the numbers below is settled. That leaves no calculated state at a charge of +1, though one there may be stable. It may lie far lower, so any formation energy below may be far too high, and any charge beyond those that were calculated is a guess. As the Fermi level rises through the gap, the defect's charge goes from 0 to −1. (0/−1) lies 2.93 eV above the valence-band top and 4.06 eV below the conduction-band bottom: its hole traps itself on a pair of F that were 2.89 Å apart. That comes from the closed shell's own orbital, counted from the band edge, which avoids the self-interaction that spreads such a carrier. This level moves with that edge, so HSE06's shift is no part of its depth.", "At a charge of −1, it has 5 F at 1.95 to 2.19 Å, where Cd had 8 F at 2.26 to 2.60 Å (of which 3 F are now 2.80 to 3.48 Å away), and lies 0.6 Å off the site. At a charge of 0 the defect has the trapped hole. It is shared by two F, which close from 2.89 to 1.94 Å and hold 58% and 39% of its orbital.", "Formation energy, not settled: 0.11 eV with the Fermi level in mid-gap (0.68 eV at the valence-band top and −3.38 eV at the conduction-band bottom), under the conditions of growth that favour the defect most, with chemical potentials, counted from the elements at 0 K, of −6.38 eV for Li and −6.31 eV for Cd, in equilibrium with F₂ gas at 1000 K and 1 bar, solid AsHF₆ from our own calculations and solid LiAsF₆ from the Materials Project. Where the energy is below zero, the defect would form until it had moved the Fermi level.", "At a charge of 0 the defect can capture an electron from the conduction-band bottom, which frees 4.06 eV. Its luminescence isn't settled, since its levels aren't, so these numbers are only for information. The atoms then move, by 7.6 amu^½ Å in mass-weighted distance, and give 2.79 eV to phonons, so the emission peaks at 1.26 eV. Of that relaxation, 0.57 eV is the correction for the cell's size, mostly for the ions' polarisation beyond it. The motion and its forces are only those within the cell. By the forces that set off that motion, the phonons' mean energy is 112 meV, and so the Huang–Rhys factor is 25. That makes the band 1.31 eV wide at half its height in the cold, and 1.33 eV at 300 K. The two states' parabolas cross 0.14 eV up, which is the classical barrier to capture without light. Any error in HSE06's gap passes into these energies.", "At a charge of +1 at least one starting structure didn't settle, or rearranged the whole cell, and is left out.", "These further numbers aren't settled. A state at a charge of +1 isn't counted, since the whole cell rearranged. If it is counted, then by r²SCAN's own states, at +1, 0 and −1, without the trapped one, (+1/−1) lies 1.45 eV above the valence-band top."]}, "run_times": {"this_property": ["Our DFT code, r²SCAN single point (68 atoms, 12 k-points): 10 s on 16 vCPUs (AMD EPYC).", "Our DFT code, HSE06 single point with band energies (68 atoms, 6 k-points, bands at 1 k-point): 4.4 min on 32 vCPUs (Intel Xeon).", "Our DFT code, r²SCAN single point with band energies (68 atoms, 3×3×3 k-mesh, bands at 4 k-points): 13 s on 16 vCPUs (AMD EPYC).", "Our DFT code, r²SCAN DFPT Γ-point phonons, permittivity and Born charges with their ground state (68 atoms, 12 k-points, further k-points of its own for the field's response): 5.4 min on 16 vCPUs (AMD EPYC).", "pydefect, finite-size charge corrections, 20 runs: 2 to 5 s each on 4 vCPUs (AMD EPYC), summing to 78 s.", "Its runs, timed or not, include those on the perfect crystal, and any on an element, but not those behind its hull of competing phases."]}}